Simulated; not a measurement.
{"formula": "IrAs3", "space_group": "Im-3", "property": "orbital make-up of the electronic states", "method": {"name": "r²SCAN, with Löwdin's projections of the states", "program": "our DFT code", "known_error": "In our tests on 61 crystals, our DFT code and VASP agreed within 0.05 eV on a centre and 1 point on a share nine times in ten, but another choice of orbitals often changes a share by 10 to 60% of itself, and typically moves a centre by 0.1 eV, or by 0.3 for an early metal's d and 0.7 for a metal's p."}, "notes": ["Our DFT code projects the states on free atoms' orbitals, made orthogonal by Löwdin's method, and our own script averages over energy, so counts and shares are approximate.", "A shell's centre is the mean energy of the middle 80% of its filled states, over all its element's atoms, and its marks are the means around their 10% and 90% points. Its count includes its share of the bonds, so a formally empty shell has one too.", "Energies are from the valence-band top, and states are counted down to −12 eV, or −17 for As 4s and As 4p. A shell may have gaps between its marks, so its centre is a mean and needn't be a level. Weight in a distant band can pull a mark far out, and the centre too.", "The shares of the highest filled and the lowest empty state are means over any states that are degenerate with them. Those within 0.3 eV can differ, since a flatter band nearby can outweigh that state.", "The rest of the states lies in shells that aren't named, such as most elements' outer s, or in no orbital, as between the atoms. Most metals' empty p shells aren't projected on, so their neighbours' counts and shares take in part of that weight.", "These states are calculated without spin–orbit coupling, which would split Ir 5d, and could mix or swap the make-up of the band edges.", "The remaining notes are on the crystal's structure and ground state.", "The ground state's two gaps alone don't show whether spin–orbit coupling has inverted the bands."], "caution": "Some of these results are doubtful; see the notes after them.", "values": {"filled_shells": {"Ir 5d": {"electrons_per_atom": 7.8, "centre_eV": -3.98, "lower_mark_eV": -6.4, "upper_mark_eV": -2.2}, "As 4s": {"electrons_per_atom": 1.7, "centre_eV": -12.01, "lower_mark_eV": -14.6, "upper_mark_eV": -6.9}, "As 4p": {"electrons_per_atom": 3.3, "centre_eV": -4.53, "lower_mark_eV": -9.0, "upper_mark_eV": -1.9}}, "shares_within_0.3_eV_of_the_valence_band_top_percent": {"As 4p": 83, "Ir 5d": 6, "As 4s": 5, "the rest": 7}, "shares_within_0.3_eV_of_the_conduction_band_bottom_percent": {"As 4p": 50, "Ir 5d": 26, "As 4s": 19, "the rest": 6}, "shares_of_the_highest_filled_state_percent": {"As 4p": 93, "the rest": 7}, "shares_of_the_lowest_empty_state_percent": {"Ir 5d": 47, "As 4s": 35, "As 4p": 12, "the rest": 5}}, "structure": {"cell": {"a": 8.514}, "sites": [["Ir", "8c", 0.25, 0.25, 0.25], ["As", "24g", 0, 0.1451, 0.3479]], "relaxed_in": "r²SCAN", "starting_structure": "a measured one from the Crystallography Open Database"}, "ground_state": {"method": "r²SCAN", "program": "our DFT code", "energy_above_hull_meV_per_atom": 0, "magnetic_order": "none"}, "notes_on_the_results": {"notes": ["At the valence-band top the band is so light that few k-points lie near it, so the shares within 0.3 eV of it may be off by 10 points.", "The remaining notes are on the crystal's structure and ground state.", "In r²SCAN, a gap as narrow as this crystal's is often half the real one, or less."]}, "run_times": {"this_property": ["Our DFT code, r²SCAN single point with density of states (16 atoms, 5×5×5 k-mesh, 9×9×9 k-mesh for the density of states): 15 s on 16 vCPUs (AMD EPYC)."]}}